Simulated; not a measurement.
{"formula": "ZnMnGa4S8", "space_group": "P-4", "property": "band gap and magnetic moments under pressure", "method": {"name": "r²SCAN, from cells of slightly less and more volume with the shape and atoms relaxed, at 0 K", "program": "dft", "known_error": "In our tests of r²SCAN on nine mostly stiff crystals without moments, the gap's dE/d ln V was on average 1.0 eV from the measured one and its dE/dP 7 meV per GPa, though a soft crystal's error per GPa can be many times that, and those tests say nothing of a magnet's slopes."}, "notes": ["The remaining notes are on the crystal's structure and ground state.", "r²SCAN can choose the wrong magnetic order, or give one to a crystal that really has none."], "caution": "Some of these results are doubtful; see the notes after them.", "values": {"gap_slope_with_pressure_meV_per_GPa": null, "gap_slope_with_log_volume_eV": null, "least_direct_gap_slope_with_log_volume_eV": null, "log_moment_slope_with_log_volume": 0.03, "hydrostatic_bulk_modulus_GPa": 47.4}, "structure": {"cell": {"a": 5.377, "c": 10.355}, "sites": [["Zn", "1a", 0, 0, 0], ["Mn", "1d", 0.5, 0.5, 0.5], ["Ga", "1b", 0, 0, 0.5], ["Ga", "1c", 0.5, 0.5, 0], ["Ga", "2g", 0, 0.5, 0.2478], ["S", "4h", 0.2385, 0.2426, 0.6324], ["S", "4h", 0.2523, 0.7421, 0.8712]], "relaxed_in": "r²SCAN", "starting_structure": "a calculated one, made by putting other elements into a structure from the Materials Project or the Crystallography Open Database and relaxing it with the learned potential PET-OMat"}, "ground_state": {"method": "r²SCAN", "program": "dft", "energy_above_hull_meV_per_atom": 1, "band_gap_eV": 2.54, "magnetic_order": "antiferromagnetic"}, "notes_on_the_results": {"notes": ["With 2% less and more volume (steps of 0.02 in ln V), and the shape and atoms relaxed, in the same magnetic order, the pressure changes by +0.99 and −0.90 GPa, which is a bulk modulus of 47.4 GPa. Each 1% of volume changes a by 0.38% and c by 0.24%.", "The r²SCAN gap changes by +21 meV when squeezed and by −34 meV when stretched. Those make no single slope. The squeezed side alone gives a dE/d ln V of −1.06 eV and the stretched side −1.70, and neither counts as a result.", "The least direct gap changes by +21 meV when squeezed and by −34 meV when stretched. Those make no single slope. The squeezed side alone gives a dE/d ln V of −1.06 eV and the stretched side −1.70, and neither counts as a result.", "The integral of the spin density's size, which is 0.36 μB per atom, changes by −0.07% when squeezed and by +0.06% when stretched, so d ln m/d ln V is 0.03.", "The remaining notes are on the crystal's structure and ground state.", "Without a U, the gap in r²SCAN of a compound with moments on an open d shell can be several times too narrow."]}, "run_times": {"this_property": ["r²SCAN relaxation in a fixed cell, 7 runs (28 atoms, 64 k-points, spin-polarised): from 57 s (1 step) to 97 s (4 steps) on 16 vCPUs (AMD EPYC), summing to 9.0 min.", "r²SCAN single point with band energies, 3 runs (28 atoms, 64 k-points, bands at 27 k-points, spin-polarised): 54 to 79 s each on 16 vCPUs (AMD EPYC), summing to 3.4 min.", "Together these used 3.3 vCPU-hours."]}}